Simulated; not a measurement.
{"material": "amorphous Hf₅₀Al₂₆Zr₁₅La₉ oxynitride with 31% N", "family": "amorphous high-κ oxides", "design": {"base": "Hf", "second": "La", "second_percent": 9, "third": "Zr", "third_percent": 15, "fourth": "Al", "fourth_percent": 26, "nitrogen": 31}, "nominal_atomic_percent": {"Al": 10.08, "Hf": 19.38, "La": 3.49, "N": 18.98, "O": 42.26, "Zr": 5.81}, "method": "One cell of this glass, which learned potentials quenched from the melt and DFT then relaxed. One cell's values scatter about the glass's. Springs kept the hot anions from pairing. So fast a quench leaves more disorder than a real glass has, and the composition may really crystallise or unmix. VASP then calculated the cells in r²SCAN+rVV10 at one k-point, without spin. A learned potential proposes how the ions follow a strain or a field, and directions in which it slides are pinned. That can leave one cell's modulus a fifth too high. The moduli are Voigt's averages, an upper bound. Neighbours are counted within 1.32 times the cation's usual distance to its three nearest anions, and their means are over the cations. The mean bond length averages each kind of bond's median. The formation energy is from the elements' crystals and molecules, with no correction. The electrons' responses are plain r²SCAN's. The spectrum is of independent electrons on a finer mesh, with the empty bands raised by HSE06's shift. Tauc's line is fitted where α is 30,000 to 200,000 per cm, and no gap is given where it ends well below the cells' lowest transitions. The index is at 633 nm, from ε∞ in a finite field, with that spectrum's dispersion.", "check_against_measurements": {"summary": "Against measurements on dense films and bulk glasses of oxides and oxynitrides, this method's mean error, and its root-mean-square error in a change, were: density 1% low and 5% (45 cases); Young's modulus 18% low and 21% (29 cases); index 1% high and 3% (34 cases); dielectric constant κ 3% low and 37% (76 cases); Tauc gap 13% low and 23% (31 cases, and 1 with no value). Over amorphous materials of all sorts, they were 1% high and 2% for 50 bond lengths, and 1% high and 13% for 53 coordination numbers. No formation energy or thermal conductivity was compared.", "properties": {"density": {"bar": "met", "least_change_taken_as_resolved": "12%"}, "Young's modulus": {"bar": "missed, with an error in a change of 21% (23% among films), against a bar of 11% and 64% for predicting no change", "least_change_taken_as_resolved": "26%"}, "refractive index": {"bar": "missed, with an error in a change of 4.1% among films, against a bar of 3.5% and 19% for predicting no change", "least_change_taken_as_resolved": "7%"}, "dielectric constant κ": {"bar": "missed, with an error in a change of 37% (45% among films), against a bar of 15% and 90% for predicting no change", "least_change_taken_as_resolved": "57%"}, "Tauc gap": {"bar": "missed, with an error in a change of 23%, against a bar of 9% and 39% for predicting no change", "least_change_taken_as_resolved": "26%"}, "mean bond length": {"bar": "missed, with an error in a change of 2.7% among films, against a bar of 2% and 22% for predicting no change", "least_change_taken_as_resolved": "4%"}, "mean coordination number": {"bar": "missed, with an error in a change of 13% (15% among films), against a bar of 10% and 69% for predicting no change", "least_change_taken_as_resolved": "17%"}}}, "atoms_in_the_cell": {"Al": 11, "Hf": 19, "La": 4, "N": 19, "O": 44, "Zr": 6}, "density_g_per_cm3": 7.248, "youngs_modulus_gpa": 145.868, "mean_coordination": 5.575, "mean_bond_length_angstrom": 2.118, "formation_energy_ev_per_atom": -2.931, "static_dielectric_constant": 19.244, "refractive_index": 2.22, "tauc_gap_ev": 3.705, "bulk_modulus_gpa": 123.729, "shear_modulus_gpa": 55.952, "electronic_dielectric_constant": 4.699, "hse06_gap_between_levels_at_gamma_ev": 3.479, "failures": [], "structure_from_the_learned_potential": {"cubic_cell_side_angstrom": 10.993, "positions_angstrom": {"Al": [[10.662, 1.087, 4.032], [0.599, 10.23, 5.982], [0.24, 1.102, 8.762], [7.417, 5.857, 0.827], [10.361, 7.352, 6.454], [9.029, 4.675, 6.44], [7.33, 7.349, 6.643], [0.881, 5.625, 8.726], [9.448, 2.895, 1.987], [9.885, 5.853, 1.282], [8.74, 1.77, 7.019]], "Hf": [[8.367, 10.049, 5.898], [3.512, 8.637, 7.653], [5.452, 8.411, 10.907], [7.763, 2.153, 4.41], [2.788, 10.938, 10.545], [5.925, 0.38, 8.372], [8.58, 6.701, 9.152], [3.544, 2.732, 8.708], [3.389, 9.956, 2.571], [3.366, 4.939, 6.666], [10.71, 0.062, 0.521], [0.918, 2.706, 6.442], [3.716, 6.218, 9.565], [7.011, 7.874, 3.225], [2.004, 7.564, 1.024], [4.673, 2.323, 5.498], [2.542, 1.961, 3.104], [9.316, 3.567, 9.889], [8.523, 10.001, 9.419]], "La": [[6.292, 2.415, 0.484], [4.359, 5.202, 2.556], [0.49, 4.766, 3.784], [10.479, 8.472, 3.416]], "N": [[2.762, 6.681, 7.596], [8.46, 6.631, 2.289], [10.615, 10.525, 9.375], [4.503, 4.586, 8.473], [3.969, 6.975, 0.639], [2.327, 8.265, 3.049], [7.816, 3.244, 6.26], [2.054, 0.997, 1.279], [9.206, 0.997, 5.257], [8.553, 0.21, 0.066], [8.944, 5.451, 10.774], [1.338, 9.376, 0.331], [2.988, 2.695, 6.546], [10.681, 6.923, 8.195], [7.912, 0.254, 7.695], [10.088, 9.139, 6.077], [3.582, 0.3, 4.144], [0.96, 2.379, 4.373], [4.678, 7.922, 9.113]], "O": [[1.669, 6.689, 10.081], [10.624, 4.232, 5.919], [6.86, 8.974, 1.48], [7.254, 2.973, 9.33], [10.083, 1.276, 2.341], [6.896, 7.008, 10.549], [8.945, 3.475, 3.547], [4.206, 10.04, 0.681], [0.533, 10.574, 4.228], [1.88, 1.591, 9.368], [6.781, 6.119, 7.711], [3.076, 3.789, 10.472], [1.848, 9.065, 6.29], [6.849, 8.566, 5.464], [5.334, 2.178, 7.573], [10.113, 2.339, 8.035], [4.479, 1.169, 9.797], [4.31, 2.887, 3.562], [7.128, 1.351, 2.572], [4.211, 8.286, 5.703], [5.727, 6.506, 3.616], [4.762, 10.349, 7.19], [5.135, 9.258, 3.267], [6.414, 10.034, 9.786], [6.215, 0.852, 5.238], [0.729, 0.716, 6.985], [2.176, 3.772, 2.14], [0.373, 6.634, 1.834], [10.709, 1.991, 10.625], [9.9, 9.742, 1.736], [0.298, 4.366, 9.906], [8.032, 8.425, 7.872], [5.187, 4.22, 5.87], [8.803, 6.438, 5.971], [8.291, 9.591, 3.792], [2.319, 9.732, 8.909], [1.628, 4.28, 7.743], [6.181, 4.619, 1.141], [8.853, 4.787, 8.22], [10.633, 4.14, 1.581], [2.781, 5.514, 4.72], [8.408, 2.978, 0.64], [0.44, 6.914, 5.078], [9.493, 8.304, 10.122]], "Zr": [[6.451, 4.099, 7.776], [1.369, 3.197, 0.282], [0.49, 8.642, 9.393], [5.037, 10.097, 5.075], [8.008, 10.595, 1.881], [2.454, 7.542, 4.975]]}}, "structure_relaxed_by_dft": {"cubic_cell_side_angstrom": 10.97, "positions_angstrom": {"Al": [[10.625, 1.075, 4.031], [0.619, 10.202, 5.968], [0.232, 1.102, 8.754], [7.394, 5.859, 0.819], [10.335, 7.335, 6.445], [9.015, 4.666, 6.431], [7.285, 7.323, 6.62], [0.949, 5.634, 8.67], [9.419, 2.879, 1.981], [9.852, 5.84, 1.271], [8.729, 1.764, 7.008]], "Hf": [[8.342, 9.99, 5.924], [3.5, 8.604, 7.646], [5.45, 8.42, 10.892], [7.752, 2.152, 4.415], [2.801, 10.915, 10.475], [5.917, 0.399, 8.356], [8.55, 6.687, 9.117], [3.514, 2.738, 8.663], [3.371, 9.938, 2.542], [3.372, 4.935, 6.648], [10.752, 0.08, 0.551], [0.915, 2.685, 6.425], [3.717, 6.178, 9.589], [6.997, 7.879, 3.224], [1.995, 7.548, 1.025], [4.684, 2.323, 5.466], [2.531, 1.963, 3.084], [9.3, 3.554, 9.86], [8.509, 10.004, 9.418]], "La": [[6.281, 2.393, 0.49], [4.365, 5.169, 2.576], [0.46, 4.749, 3.77], [10.459, 8.451, 3.4]], "N": [[2.68, 6.624, 7.67], [8.438, 6.632, 2.276], [10.598, 10.504, 9.389], [4.51, 4.57, 8.445], [3.974, 6.976, 0.671], [2.297, 8.251, 3.048], [7.802, 3.236, 6.244], [2.016, 0.992, 1.262], [9.185, 0.984, 5.262], [8.499, 0.257, 0.066], [8.914, 5.443, 10.735], [1.364, 9.375, 0.336], [2.998, 2.696, 6.498], [10.648, 6.892, 8.186], [7.908, 0.262, 7.693], [10.089, 9.123, 6.08], [3.559, 0.282, 4.13], [0.953, 2.371, 4.362], [4.655, 7.891, 9.108]], "O": [[1.649, 6.674, 10.107], [10.622, 4.236, 5.938], [6.849, 8.973, 1.481], [7.244, 2.902, 9.296], [10.047, 1.26, 2.34], [6.882, 7.015, 10.527], [8.982, 3.452, 3.564], [4.215, 10.057, 0.669], [0.529, 10.546, 4.211], [1.874, 1.588, 9.351], [6.757, 6.114, 7.715], [3.051, 3.831, 10.421], [1.86, 9.033, 6.269], [6.821, 8.531, 5.432], [5.311, 2.175, 7.531], [10.104, 2.34, 8.012], [4.469, 1.183, 9.769], [4.331, 2.859, 3.509], [7.132, 1.38, 2.572], [4.204, 8.207, 5.715], [5.719, 6.499, 3.616], [4.75, 10.313, 7.189], [5.103, 9.229, 3.256], [6.396, 10.009, 9.749], [6.212, 0.827, 5.226], [0.735, 0.7, 6.978], [2.163, 3.776, 2.142], [0.359, 6.62, 1.832], [10.68, 1.996, 10.589], [9.888, 9.721, 1.701], [0.293, 4.38, 9.857], [8.013, 8.435, 7.803], [5.19, 4.223, 5.827], [8.772, 6.423, 5.97], [8.288, 9.558, 3.797], [2.302, 9.717, 8.872], [1.676, 4.218, 7.749], [6.149, 4.626, 1.117], [8.8, 4.762, 8.204], [10.601, 4.129, 1.554], [2.762, 5.49, 4.715], [8.388, 3.004, 0.638], [0.428, 6.889, 5.063], [9.462, 8.289, 10.09]], "Zr": [[6.451, 4.079, 7.765], [1.346, 3.228, 0.264], [0.471, 8.604, 9.393], [5.004, 10.062, 5.072], [8.019, 10.592, 1.878], [2.446, 7.525, 4.945]]}}, "run_times": ["melt and quench on the learned potential PET-MAD-S 1.6, 6 runs (98 to 103 atoms): 4,088 to 6,472 s each on 4 vCPUs (Intel Xeon).", "r²SCAN+rVV10 relaxation in VASP, 6 runs (98 to 103 atoms): 281 to 5,448 s each on 16 vCPUs (AMD EPYC, Intel Xeon).", "r²SCAN response to a field in VASP, 4 runs (98 to 103 atoms): 1,492 to 3,455 s each on 16 vCPUs (AMD EPYC, Intel Xeon).", "r²SCAN+rVV10 force constants in VASP, 4 runs (98 to 103 atoms): 685 to 1,208 s each on 16 vCPUs (AMD EPYC).", "r²SCAN+rVV10 elastic constants in VASP, 6 runs (98 to 103 atoms): 875 to 1,467 s each on 16 vCPUs (AMD EPYC, Intel Xeon).", "HSE06 levels in VASP, 4 runs (98 to 103 atoms): 162 to 385 s each on 16 vCPUs (AMD EPYC, Intel Xeon).", "r²SCAN optical spectrum in VASP, 4 runs (98 to 103 atoms): 571 to 781 s each on 16 vCPUs (AMD EPYC, Intel Xeon)."]}